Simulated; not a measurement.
{"formula": "Cs4AgBr2Cl", "space_group": "P2/m", "property": "Bader charges", "method": {"name": "r²SCAN+rVV10, with Bader's analysis of the density", "program": "our DFT code", "known_error": "In our tests on over 100 crystals, our DFT code's and VASP's mean charges of an element differed by 0.01 e in the median, and by about 0.3 e at most, in perchlorates, where our DFT code's match a calculation with all the electrons."}, "notes": ["A Bader charge is not an oxidation state: in a salt it's usually smaller, and in an alloy it also counts how the atoms share the space.", "Our own script averages the atoms' charges, and gives any maximum of the density on a bond between two like atoms of a non-metal or metalloid to those atoms.", "The remaining notes are on the crystal's structure and ground state.", "r²SCAN+rVV10 puts Cu's and Ag's filled d levels too high, so such a compound's gap is typically 1 to 2 eV too narrow, and can close."], "values": {"mean_charges_e": {"Cs": 0.81, "Ag": -0.7, "Br": -0.84, "Cl": -0.87}, "mean_basin_volumes_Å3": {"Cs": 41.7, "Ag": 52.8, "Br": 48.8, "Cl": 42.1}}, "structure": {"cell": {"a": 8.823, "b": 5.07, "c": 8.828, "beta": 109.22}, "sites": [["Cs", "2m", 0.244, 0, 0.7396], ["Cs", "2n", 0.2513, 0.5, 0.2602], ["Ag", "1a", 0, 0, 0], ["Br", "1e", 0.5, 0.5, 0], ["Br", "1g", 0.5, 0, 0.5], ["Cl", "1f", 0, 0.5, 0.5]], "relaxed_in": "r²SCAN+rVV10", "starting_structure": "a calculated one from the Alexandria database"}, "ground_state": {"method": "r²SCAN+rVV10", "program": "our DFT code", "energy_above_hull_meV_per_atom": 101, "magnetic_order": "none"}, "notes_on_the_results": {"notes": ["The basins leave out 4% of the cell, where the density is under 0.001 electrons per bohr³."]}, "run_times": {"this_property": ["Our DFT code, r²SCAN+rVV10 single point with Bader charges (8 atoms, 120 k-points): 41 s on 4 vCPUs (Intel Xeon)."]}}